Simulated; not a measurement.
{"kind": "the pinning of a ferroelectric domain wall by a point defect", "material": "HfO₂", "phase": "the polar orthorhombic phase (Pca2₁), with its long axis a, its polar and spacer layers of oxygen stacked along b, and its polar axis c. Its non-polar parent is taken as the cubic fluorite", "condition": "on its own relaxed lattice", "wall": "180° wall on (010), with the tetragonal pattern reversed and the polar layers in register, which is locally Pbca", "domains": "B is A under the operation (a,b,−c) about a cation's site of the cubic fluorite. The tetragonal pattern is the oxygen columns' alternating shift along a.", "route": "As the wall moves, the threefold oxygens pass through the cations' plane, into the next tetrahedron along c. A layer that is half switched shears towards the monoclinic phase, and isn't counted as a form of this wall.", "defect": "Mg in place of Hf, with a charge of −2", "site": "at (0, 0, 0) of the non-polar parent's cell", "method": "Plane-wave PAW DFT at 0 K, with no applied field and no zero-point energy, in our DFT code, whose builds are named with the runs below. The main method is r²SCAN+rVV10, on whose forces the structures were relaxed. The periodic cell has 168 sites and two walls, and is 35 Å long. Its vectors are held at the clean cell's, midway through a step. The defect repeats every 7.3 Å along the wall, one to 53 Å², and every energy is for that area. A uniform background balances its charge, with no correction. Its images make a charged sheet, whose field can attract a wall that is more polarisable than a domain. One wall was put at 4 places, 5.0 Å apart. At each, the defect began on its own site, wherever the switching had carried that, and its diffusion wasn't searched. Deep in a domain the defect lies 11.3 Å or more from either wall. Each time DFT relaxed it, the learned potential PET-MAD then relaxed 11 shaken copies, and DFT tried the lowest other forms that it found, and those from the wall's other places, if any. PET-MAD also relaxed up to 8 starts each time with one nearby oxygen moved by about 1 Å. DFT tried up to three low forms from those, and any like forms from the other places, short of a hop, which lowered none of the structures. A wall's stated distance leaves out any slide or lean of under a fifth of a step. At its lowest place, the host's moves and any empty site count from a clean cell whose wall lies only about there, which can shift them by 0.1 Å or more. A climbing elastic band joins each place to the next. It began on the clean wall's path, and on another too where PET-MAD found a lower one from other orders of the moving rows. The values in r²SCAN, PBEsol, LDA and HSE06 are single points on the main method's structures, stretched to each one's own lattice, which tend to agree better than separate relaxations would. Our DFT code's energies are on a shifted 2×2×1 k-mesh, at a cutoff of 540 eV (510 in HSE06). Its search for lower electronic states was on for each of those points, which were closed shells, without spin.", "numerical_checks": "For 55 cases in AlN, GaN and ZnO, a cell of 1.5 or 2 times the area, with longer columns, changed 54 bindings by 0.012 eV on average (7% of their mean size, and 0.15 eV at most, though some under 0.04 eV rose by half or more), and one by 0.22 eV, or 46% (GaN's N vacancy with a charge of +3, which took another form in the wider cell). But the barrier through the defect, less the clean wall's, fell in 46 of the 47 that have one, on average by about 100% of its mean size, and in nine enough to change its sign. For three defects in PbTiO₃, at 2.25 times the area, those two changes were 27% and 87%. For six at HfO₂'s Pbca wall, at twice the area, they were 7% and 104%, and for a charged vacancy the second changed sign. At another of HfO₂'s (010) walls three bindings fell by 8 to 38%, most for a charged vacancy that had held the wall partway through a step. So barriers, and such bindings, hold only for the cell that is named. Other walls of fluorites, and the niobates, hadn't been compared so. In 16 cases VASP's bindings on the same structures differed by 4% on average. Three times as many shaken copies changed none of 15 defects in AlN, HfO₂ and PbTiO₃ by over 1 meV, but shakes can miss a lower form altogether. Only fluorites can have had such starts, and the method says if they did. ", "series": ["The 180° wall on (010), with the tetragonal pattern reversed and the polar layers in register, which is locally Pbca, moving so that the threefold oxygens pass through the cations' plane, into the next tetrahedron along c, in HfO₂, on its own relaxed lattice, with a defect at (0, 0, 0) of the non-polar parent's cell, in a supercell of 168 sites, changing the defect", "The 180° wall on (010), with the tetragonal pattern reversed and the polar layers in register, which is locally Pbca, moving so that the threefold oxygens pass through the cations' plane, into the next tetrahedron along c, in HfO₂, with Mg in place of Hf, with a charge of −2, at (0, 0, 0) of the non-polar parent's cell, changing the cell's width", "The 180° wall on (010), with the tetragonal pattern reversed and the polar layers in register, which is locally Pbca, moving so that the threefold oxygens pass through the cations' plane, into the next tetrahedron along c, with Mg in place of a cation, with a charge of −2, at (0, 0, 0) of the non-polar parent's cell, in a supercell of 168 sites, changing the crystal"], "lab_check": "No measured wall energy, barrier or binding energy was found for HfO₂ or ZrO₂, so these values are unchecked. Of the first twelve 180° walls calculated in Hf₀.₅Zr₀.₅O₂, the main method's lowest is the one that is locally Pbca, which is the one that has been imaged (PMC8814215). That is a weak test, since earlier calculations agree. A preprint's line scans find more La at two of HfO₂'s walls than in the domains (arXiv:2603.15041), and our mark, set beforehand, was that La paired with a vacancy binds by over 0.05 eV at more than half of the walls. It does so at four of the six that were calculated, one of them by only 0.07 eV, and the other two give no binding, since the vacancy hops. That too is weak, as it tests only a sign, and our rule for telling a hop was settled after those runs.", "frame": "The wall lies in the xy plane, with the domain A above it and B below, and a step moves it upwards, so that B grows. From the non-polar parent, A's cations are shifted against its anions towards +x, and B's towards −x, and at a 90° wall both towards +z as well. A row is a line of atoms along x.", "meanings": "The binding energy is how far the lowest of the wall's places lies below the defect deep in the domain that it prefers. It's about zero or negative for a defect that repels the wall. The highest climb is the largest rise from any place to a later one as the wall passes, where steps beyond those calculated are taken to have the clean barrier.", "binding_energy_eV": {"r²SCAN+rVV10": 0.039, "r²SCAN": 0.041, "PBEsol": 0.039, "LDA": 0.036, "HSE06": 0.043}, "energy_deep_in_B_less_that_deep_in_A_eV": {"r²SCAN+rVV10": 0.0, "r²SCAN": 0.001, "PBEsol": 0.001, "LDA": 0.001, "HSE06": 0.001}, "clean_wall's_barrier_eV": {"r²SCAN+rVV10": 0.826, "r²SCAN": 0.856, "PBEsol": 0.806, "LDA": 0.84, "HSE06": 0.93}, "barrier_of_the_step_through_the_defect_upwards_and_downwards_eV": {"r²SCAN+rVV10": [1.004, 0.943], "r²SCAN": [1.052, 1.0], "PBEsol": [0.983, 0.929], "LDA": [0.991, 0.929], "HSE06": [1.122, 1.077]}, "highest_climb_to_pass_the_defect_upwards_and_downwards_eV": {"r²SCAN+rVV10": [1.004, 0.971], "r²SCAN": [1.052, 1.017], "PBEsol": [0.983, 0.95], "LDA": [1.004, 0.972], "HSE06": [1.122, 1.086]}, "agreement": "The methods agree on the sign of the defect's binding energy to the wall, and span 16% of the largest value. The methods agree on the sign of the barrier of the step through the defect, as the mean of its two directions, less the clean wall's, and span 29% of the largest value. The methods agree on the sign of the highest climb to pass the defect, in the harder direction, less the clean wall's barrier, and span 16% of the largest value.", "as_the_wall_passes": {"states": ["defect deep in A", "wall 8.8 Å below the defect", "top of band 1", "wall 3.8 Å below the defect", "top of band 2", "wall 1.2 Å above the defect", "top of band 3", "wall 6.3 Å above the defect", "defect deep in B"], "energies_eV": {"r²SCAN+rVV10": [0.0, -0.004, 0.872, -0.039, 0.964, 0.021, 0.956, -0.006, 0.0], "r²SCAN": [0.0, -0.004, 0.907, -0.041, 1.01, 0.011, 0.986, -0.007, 0.001], "PBEsol": [0.0, -0.003, 0.853, -0.039, 0.944, 0.015, 0.933, -0.006, 0.001], "LDA": [0.0, -0.003, 0.886, -0.036, 0.955, 0.026, 0.968, -0.005, 0.001], "HSE06": [0.0, -0.003, 0.986, -0.043, 1.079, 0.002, 1.061, -0.007, 0.001]}}, "in_r²SCAN+rVV10": {"clean_wall_energy_mJ_per_m2": -39, "single_domain": {"lattice_Å": {"a": 5.231, "b": 5.018, "c": 5.043}, "change_of_polarisation_as_the_wall_passes_by_Berry_phases_µC_per_cm2": 136.1}, "deep_in_A": {"Mg in place of Hf": {"distances_to_the_nearest_counter_ions_Å": [2.04, 2.12, 2.13, 2.14, 2.22, 2.36, 2.42, 3.25], "Bader_charge": 1.78}, "furthest_move_of_a_host_atom": "O, by 0.15 Å"}, "deep_in_B": {"Mg in place of Hf": {"distances_to_the_nearest_counter_ions_Å": [2.04, 2.12, 2.13, 2.14, 2.22, 2.36, 2.42, 3.25], "Bader_charge": 1.78}, "furthest_move_of_a_host_atom": "O, by 0.15 Å"}, "at_the_lowest_of_the_wall's_places": {"Mg in place of Hf": {"distances_to_the_nearest_counter_ions_Å": [2.05, 2.12, 2.13, 2.15, 2.21, 2.39, 2.42, 3.28], "Bader_charge": 1.78}, "furthest_move_of_a_host_atom": "O, by 0.15 Å"}}, "from_the_last_filled_level_to_the_first_empty_one_on_the_k-mesh_deep_in_A_deep_in_B_and_at_the_lowest_place_eV": {"about": "The charged sheet bends the bands across this cell, which can narrow these by 1 eV or more, and in a squat cell its images can widen them. So they're neither the crystal's gap nor a lone defect's level.", "r²SCAN+rVV10": [4.12, 4.12, 4.16], "HSE06": [5.13, 5.13, 5.17], "with_the_walls_and_no_defect": {"r²SCAN+rVV10": 5.1, "HSE06": 6.25}}, "structure_in_r²SCAN+rVV10": {"about": "The atoms within 3.9 Å of the defect at the lowest of the wall's places, in Å from it.", "atoms": ["Mg 0.000 0.000 0.000", "O 0.755 -0.855 -1.698", "O -1.127 -1.478 1.013", "O 0.783 1.779 -0.883", "O -1.901 0.478 -0.883", "O -1.145 1.191 1.471", "O 1.434 1.132 1.538", "O 1.444 -1.614 1.091", "Hf -2.392 2.234 0.102", "O -1.803 -2.155 -1.691", "Hf -2.342 -0.371 2.320", "Hf 2.618 2.218 0.092", "O 3.308 0.472 -0.880", "Hf 0.140 2.580 2.344", "Hf 0.127 -2.613 2.328", "Hf 2.616 -0.363 2.330", "Hf -2.436 -0.366 -2.571", "O 0.802 -0.876 3.400", "O 0.723 -3.446 -0.850", "Hf 0.092 -2.579 -2.549", "Hf 0.105 2.583 -2.546", "Hf 2.584 -0.381 -2.548", "Hf -2.425 -3.013 0.092", "O -1.139 1.066 -3.545"]}, "run_times": ["r²SCAN+rVV10 relaxation of the unit cell in our DFT code, with starts or steps proposed by the learned potential PET-MAD, and its Berry phases (12 atoms): 73 s on 8 vCPUs (AMD EPYC).", "r²SCAN+rVV10 relaxations and elastic bands of a clean wall in our DFT code, with starts or steps proposed by the learned potential PET-MAD (84 atoms): 2,595 s on 8 vCPUs (AMD EPYC).", "r²SCAN+rVV10 single points in our DFT code, with a search for lower electronic states, 2 runs (84 to 168 atoms): 558 to 1,245 s each on 8 vCPUs (AMD EPYC).", "r²SCAN+rVV10 relaxations and elastic bands of the clean wall in the defect's cell, in our DFT code, with starts or steps proposed by the learned potential PET-MAD (168 atoms): 2,444 s on 16 vCPUs (AMD EPYC).", "r²SCAN+rVV10 relaxations of the defect with the wall at one place, in our DFT code, with starts or steps proposed by the learned potential PET-MAD, 6 runs (168 atoms): 268 to 532 s each on 16 vCPUs (AMD EPYC, AMD EPYC 9755, Intel Xeon).", "r²SCAN+rVV10 relaxations in our DFT code, where the defect's forms at the wall's places differed, from each other's: 6 s on 16 vCPUs (AMD EPYC).", "a search by the learned potential PET-MAD for forms of the defect with one anion moved far, and r²SCAN+rVV10 relaxations in our DFT code of any low ones, 6 runs: 73 to 146 s each on 16 vCPUs (AMD EPYC 9755, Intel Xeon).", "r²SCAN+rVV10 elastic bands of one step of the wall, in our DFT code, with starts or steps proposed by the learned potential PET-MAD, 3 runs (168 atoms): 1,214 to 2,172 s each on 16 vCPUs (AMD EPYC, Intel Xeon).", "r²SCAN relaxation of the unit cell in our DFT code, with starts or steps proposed by the learned potential PET-MAD, and its Berry phases (12 atoms): 61 s on 8 vCPUs (AMD EPYC).", "r²SCAN single points in our DFT code, with a search for lower electronic states (168 atoms): 1,211 s on 8 vCPUs (AMD EPYC).", "PBEsol relaxation of the unit cell in our DFT code, with starts or steps proposed by the learned potential PET-MAD, and its Berry phases (12 atoms): 63 s on 8 vCPUs (AMD EPYC).", "PBEsol single points in our DFT code, with a search for lower electronic states (168 atoms): 417 s on 8 vCPUs (AMD EPYC).", "LDA relaxation of the unit cell in our DFT code, with starts or steps proposed by the learned potential PET-MAD, and its Berry phases (12 atoms): 55 s on 8 vCPUs (AMD EPYC).", "LDA single points in our DFT code, with a search for lower electronic states (168 atoms): 275 s on 8 vCPUs (AMD EPYC).", "HSE06 relaxation of the unit cell in our DFT code, with starts or steps proposed by the learned potential PET-MAD (12 atoms): 63 s on 8 vCPUs (AMD EPYC).", "HSE06 single points in our DFT code, with a search for lower electronic states (168 atoms): 107 s on one H200.", "r²SCAN+rVV10 single points in our DFT code, with a search for lower electronic states (168 atoms): 3,260 s on 16 vCPUs (AMD EPYC 9755).", "r²SCAN single points in our DFT code, with a search for lower electronic states (168 atoms): 5,389 s on 16 vCPUs (Intel Xeon).", "PBEsol single points in our DFT code, with a search for lower electronic states (168 atoms): 535 s on 16 vCPUs (Intel Xeon 6975P-C).", "LDA single points in our DFT code, with a search for lower electronic states (168 atoms): 1,090 s on 16 vCPUs (Intel Xeon).", "HSE06 single points in our DFT code, with a search for lower electronic states (168 atoms): 18,486 s on 16 vCPUs (Intel Xeon)."]}